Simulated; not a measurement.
{"property": "capture of carriers at a defect's level", "host": "α-Al₂O₃", "formula": "Al2O3", "space_group": "R-3c", "defect": "Ta on a site of Al", "symbol": "Ta_Al", "level": "(+1/0)", "series": ["Capture at the levels of Ta_Al in α-Al₂O₃", "Capture at the (+1/0) level of Ta_Al in α-Al₂O₃, alone and with a neighbouring defect", "Capture at the (+1/0) level of defects on a site of Al in α-Al₂O₃", "Capture at the (+1/0) level of Ta on a cation's site, in several hosts"], "method": "Every value is calculated by DFT, and not measured, in our plane-wave PAW DFT code. Each is under its method's name: the screened hybrid HSE06; DD-r²SCAN, which is r²SCAN with a share of 1/ε∞ = 0.322 of unscreened exact exchange; the middle-range hybrid HISS; or plain r²SCAN, whose gap is too narrow. The cell has 190 sites, on r²SCAN's lattice, with one mean-value k-point and smooth cutoffs centred on 510 eV (HSE06 and HISS) and 540 eV (DD-r²SCAN and r²SCAN). Each charge's start came from a search of many sites, shapes and spins in r²SCAN and HSE06. HSE06 relaxed those starts. To find two states that a downhill path joins, one charge's structure is then given the other charge and relaxed. Each method relaxed both states at those spins, and followed each along the line through the minima, with closed shells kept unpolarised. Lower electronic states were searched for at both minima's structures, and not at the other points. The points take a looser SCF tolerance than the default, which moved a test's energy by under 0.2 meV. Where the carrier leaves its orbital on the defect, the difference of the two curves is extended as a straight line. Levels have Kumagai and Oba's correction (Phys. Rev. B 89, 195205), and count from that method's own band edges. The ions beyond the cell are added, as a second vibration that a point charge displaces, to the relaxation energies, Huang–Rhys factors, light, barriers and cross-sections. Cross-sections follow Alkauskas, Yan and Van de Walle (Phys. Rev. B 90, 075202), on each method's anharmonic curves. All take HSE06's electron–phonon coupling with the bands within 26 meV of the edge, uncorrected for the cell's charge, and a point charge's Sommerfeld factor at HSE06's harmonic mean mass. That analysis is by our own code. There is no spin–orbit coupling, dispersion term, vibrational entropy or narrowing of the gap by vibrations.", "lab_check": {"result": "This kind missed most of the marks that were set before it was compared with measurements. Only its levels passed. The figures are HSE06's, mostly for Si, Ge and GaN, and no gate oxide or silicon nitride was checked.", "levels": "Passed in HSE06 and DD-r²SCAN, and missed in the other two. 55 of 57 were found, and missed by 0.13 eV on average (10% of the gap), and by up to 0.67. DD-r²SCAN's missed by 0.13, HISS's by 0.18 and r²SCAN's by 0.28. Differences within a host missed by 0.14 eV, which is 90% of their mean size, though those over 0.2 eV had the right sign in 93% of pairs. The only three in oxides (Ga₂O₃ and ZnO) were all about 0.4 eV too shallow (34 to 71% of their depth). HSE06's gaps of GaN and AlN are 8% too narrow, and the other hybrids' 5 to 16% too wide. Oxides' gaps may be further off.", "relaxation_energies": "Missed. 20 were too large by 0.17 eV on average (53% of the measured mean), as an offset and not a factor, and the other hybrids' were larger still. In GaN about 0.07 eV of that comes from how the measured ones are defined. Changes within a host were good to 28%, and those over 0.1 eV had the right sign in 96% of pairs. Ten phonon energies were 37% too low, largely as they leave out the ions beyond the cell.", "light": "Missed. All 16 energies were too low, by 0.45 eV on average (17%; DD-r²SCAN's missed by 12% and HISS's by 11%) and by up to 1.3 in ZnO, though changes over 0.2 eV within a host all had the right sign. Ten widths in GaN were within 11% on average, but their order was unreliable.", "cross_sections": "Missed badly. 30 of 44 got a value. The 16 that release under three times their relaxation energy were off by a median factor of 10, and by up to 10⁵. The other 14 were off by a median factor of about 6,000, and by up to 10¹⁰ or more, nearly all too low, as were all 7 at attractive centres.", "barriers": "Missed. The cross-sections' own had a value for only 11, which missed by 0.02 eV on average, or as much as their size. Of the 16 classical barriers on the curves, 8 were under 0.1 eV, and the rest were 0.12 to 2.3 eV. So a high barrier or a small cross-section here doesn't show that the real capture is slow."}, "known_error": "A random sample, of 69 levels of 25 defects, was repeated in HSE06 in a cell about twice as large, at one k-point. In gaps over 2 eV the levels moved by 0.3% of the gap on average, the relaxation energies by 1.5% of their mean and the barriers by 5% of theirs. In narrower gaps those were 1.3%, 7% and 27%, the last mostly in a few cases. Cross-sections typically moved under twofold, but at worst by over 10⁵ (in Ge). By the later, fuller set of those repeats, about one in nine distances between the minima, and one in seven Huang–Rhys factors, moved by 10% or more. Searching 26 crossings in all coordinates changed their barriers by about 20% of their mean, and lowered 5 by over 0.1 eV. In a small cell, VASP's HSE06 repeated 172 sums of the two relaxation energies to 0.3% of their mean in the wider gaps, and to 0.5% in the narrower. In one more it ended in another electronic state, and was 55% higher. A barrier that rests on an extended curve is rough. Searching 47 defects again, with three times the random moves, found a state that was over 0.1 eV lower at 5 of their 154 stable charges (3%), all in oxides.", "definitions": "Q is the mass-weighted distance along the straight line from the higher charge's minimum (x = 0) to the lower's (x = 1). A charge's relaxation energy is its energy at the other's structure above its own minimum. Its phonon energy is from the cell's curvature along Q about that minimum, and its Huang–Rhys factor counts the phonons in its relaxation. A barrier on the curves is the least classical energy at which the two states meet, with the carrier at its band's edge. Tunnelling or a crossing off the line can make a real activation energy far lower, and a repulsive centre's field adds to it. Marcus's is (released − λ)²/4λ, for the mean relaxation energy λ, where the two are within twofold. A capture is inverted if it releases more than the final charge's relaxation energy. Light's energies are vertical ones, between the level and that band's edge. They're given where they lie in the gap and both charges keep the carrier on the defect, and don't show that it glows. A width is at half height, for a Gaussian. It takes one vibration along the line for all those in the cell, and so is narrower than they would give wherever soft and stiff ones both take part. A cross-section is for direct capture by many phonons alone, into one final structure, and is the coefficient over √(3kT/m), with the density-of-states mass. It leaves out capture through excited or hydrogen-like states, other vibrations, Auger capture and light, so a real one can be far larger. The carrier is taken to be in its band, though many oxides trap holes by themselves. A host's atom between the sites, with an empty site beside it, has sometimes just swung aside by about 1 Å, with its bonds whole. A small v is a vacancy.", "band_gap_eV": {"HSE06": 8.11, "DD-r²SCAN": 10.15, "HISS": 9.45, "r²SCAN": 7.15}, "level_above_valence_band_eV": {"HSE06": 5.53, "DD-r²SCAN": 6.47, "HISS": 6.14, "r²SCAN": 4.76}, "distance_between_the_minima_u½Å": {"HSE06": 1.2, "DD-r²SCAN": 1.24, "HISS": 1.2, "r²SCAN": 1.24}, "longest_move_of_an_atom_Å": {"HSE06": 0.11, "DD-r²SCAN": 0.12, "HISS": 0.11, "r²SCAN": 0.11}, "part_of_each_relaxation_energy_from_ions_beyond_the_cell_eV": 0.39, "states": [{"charge": 1, "net_spin_μB": 1, "structure_in_HSE06": "One Ta lies on a 6-fold site of Al, with 6 O at 1.91 to 2.09 Å.", "relaxation_energy_eV": {"HSE06": 1.16, "DD-r²SCAN": 1.23, "HISS": 1.22, "r²SCAN": 1.15}, "phonon_energy_meV": {"HSE06": 70, "DD-r²SCAN": 71, "HISS": 72, "r²SCAN": 67}, "Huang_Rhys_factor": {"HSE06": 15.0, "DD-r²SCAN": 16.0, "HISS": 15.0, "r²SCAN": 15.0}}, {"charge": 0, "net_spin_μB": 2, "structure_in_HSE06": "One Ta lies on a 6-fold site of Al, with 6 O at 2.04 to 2.12 Å.", "relaxation_energy_eV": {"HSE06": 1.17, "DD-r²SCAN": 1.24, "HISS": 1.23, "r²SCAN": 1.17}, "phonon_energy_meV": {"HSE06": 66, "DD-r²SCAN": 67, "HISS": 68, "r²SCAN": 64}, "Huang_Rhys_factor": {"HSE06": 15.0, "DD-r²SCAN": 16.0, "HISS": 16.0, "r²SCAN": 16.0}}], "electron_capture": {"reaction": "Ta_Al(+1) + e⁻ → Ta_Al(0)", "centre": "attractive", "energy_released_eV": {"HSE06": 2.59, "DD-r²SCAN": 3.68, "HISS": 3.31, "r²SCAN": 2.39}, "barrier_rests_on_an_extended_curve_in": "r²SCAN", "Marcus's_barrier_eV": {"HSE06": 0.43, "DD-r²SCAN": 1.21, "HISS": 0.88, "r²SCAN": 0.33}, "emitted_light_eV": {"HSE06": 1.42, "DD-r²SCAN": 2.44, "HISS": 2.08, "r²SCAN": 1.23}, "its_width_at_0_K_eV": {"HSE06": 0.73, "DD-r²SCAN": 0.75, "HISS": 0.75, "r²SCAN": 0.72}, "absorbed_light_that_frees_the_carrier_eV": {"HSE06": 3.75, "DD-r²SCAN": 4.91, "HISS": 4.53, "r²SCAN": 3.54}, "doubts_on_the_cross_section": "The coupling is that of one of several orbitals of nearly the same energy, so the carrier's own may differ. With the coupling at Ta_Al(+1) instead, HSE06 gives 2.4e-19 cm². An attractive centre often captures much faster through its hydrogen-like states.", "direct_multiphonon_cross_section_at_300_K_cm²": {"HSE06": 1.3e-17, "DD-r²SCAN": 4.2e-22, "HISS": 2.7e-20, "r²SCAN": 5.8e-17}, "its_range_among_the_hybrids_in_decades": 4.5}, "hole_capture": {"reaction": "Ta_Al(0) + h⁺ → Ta_Al(+1)", "centre": "neutral", "energy_released_eV": {"HSE06": 5.53, "DD-r²SCAN": 6.47, "HISS": 6.14, "r²SCAN": 4.76}, "barrier_rests_on_an_extended_curve_in": "HSE06, DD-r²SCAN, HISS and r²SCAN", "barrier_on_the_curves_eV": {"HSE06": "over 2.5", "DD-r²SCAN": "over 2.5", "HISS": "over 2.5", "r²SCAN": "over 2.5"}, "Marcus's_barrier_eV": {"HSE06": "over 2.5", "DD-r²SCAN": "over 2.5", "HISS": "over 2.5", "r²SCAN": "over 2.5"}, "emitted_light_eV": {"HSE06": 4.36, "DD-r²SCAN": 5.24, "HISS": 4.91, "r²SCAN": 3.61}, "its_width_at_0_K_eV": {"HSE06": 0.7, "DD-r²SCAN": 0.72, "HISS": 0.72, "r²SCAN": 0.69}, "absorbed_light_that_frees_the_carrier_eV": {"HSE06": 6.7, "DD-r²SCAN": 7.71, "HISS": 7.36, "r²SCAN": 5.92}, "doubts_on_the_cross_section": "In HSE06 the capture releases over three times its relaxation energy, where one vibration gives far too little, and other routes usually take over.", "direct_multiphonon_cross_section_at_300_K_cm²": {"HSE06": "under 1e-24", "DD-r²SCAN": "under 1e-24", "HISS": "under 1e-24", "r²SCAN": "under 1e-24"}, "in_HSE06": {"coupling_eV_per_u½Å": 0.01, "coupling_taken_at": "Ta_Al(+1)", "Sommerfeld_factor_at_300_K": 1.0}}, "agreement_between_methods": {"the_level_lies": {"in the gap's upper half": "HSE06, DD-r²SCAN, HISS and r²SCAN"}, "the_lower_barrier_on_the_curves_is": {"the electron's": "HSE06, DD-r²SCAN, HISS and r²SCAN"}, "the_electron's_capture_is": {"inverted": "HSE06, DD-r²SCAN, HISS and r²SCAN"}, "the_hole's_capture_is": {"inverted": "HSE06, DD-r²SCAN, HISS and r²SCAN"}, "range_of_λ_among_the_hybrids_as_percent_of_its_mean": 6}, "atoms_in_HSE06": {"orbital_that_takes_the_carrier": "By Löwdin's projections at x = 0.5 and one k-point, which can make like atoms differ, it has 81% on Ta1 (mostly d), and 0% on the half of the atoms that is furthest from the defect.", "bonds_and_near_distances_that_change_most_Å_from_+1_to_0": ["O1–Ta1 1.912 → 2.044", "O1–Al1 2.067 → 1.969", "O1–Al4 1.963 → 1.875", "Al2–O1 1.878 → 1.815", "O2–Al3 1.935 → 1.875", "O4–Ta1 2.060 → 2.116"], "columns": "atom | place at x = 0, in Å from the defect's middle | move to x = 1, in Å | moments at x = 0 and 1, in μB | Bader charges likewise", "nearest_atoms": ["Ta1 | 0.00 0.00 0.00 | -0.04 -0.02 0.01 | 0.72 1.42 | 2.64 2.12", "O1 | 1.72 -0.11 0.84 | 0.10 -0.03 0.02 | 0.00 0.07 | -1.55 -1.65", "O2 | -0.86 1.60 0.83 | 0.00 0.05 0.03 | 0.05 0.07 | -1.60 -1.65", "O3 | -1.03 -1.51 0.84 | -0.04 -0.06 0.02 | 0.05 0.07 | -1.60 -1.65", "O4 | -1.51 -0.05 -1.40 | -0.05 0.00 -0.06 | 0.00 0.04 | -1.61 -1.65", "O5 | 0.68 1.33 -1.43 | 0.02 -0.01 -0.03 | 0.03 0.04 | -1.61 -1.65", "O6 | 0.75 -1.32 -1.43 | 0.00 0.00 -0.02 | 0.04 0.04 | -1.62 -1.65", "Al1 | 2.42 -1.46 -0.56 | -0.04 0.04 0.03 | 0.01 0.02 | 2.59 2.59", "Al2 | 2.39 1.42 1.69 | -0.01 -0.03 -0.03 | 0.00 0.02 | 2.59 2.59", "Al3 | -0.06 2.77 2.14 | 0.00 -0.01 -0.01 | 0.00 0.01 | 2.59 2.59", "Al4 | 2.38 -1.41 2.15 | 0.01 0.02 -0.01 | 0.00 0.01 | 2.59 2.59"]}, "curves_in_HSE06": {"columns": "x | Q in u½Å | the cell's energy in eV above its own minimum, of Ta_Al(+1) | of Ta_Al(0). Brackets mark a point that the curve leaves out, as one charge's electrons are changing their state there or before it, and a dash one that wasn't obtained.", "points": ["-1.67 | -2.00 | 2.615 | –", "-1.25 | -1.49 | 1.412 | (4.032)", "-0.83 | -1.00 | 0.611 | 2.716", "-0.42 | -0.50 | 0.148 | 1.587", "0.00 | 0.00 | 0.000 | 0.775", "0.25 | 0.30 | 0.051 | 0.431", "0.50 | 0.60 | 0.201 | 0.190", "0.75 | 0.90 | 0.443 | 0.047", "1.00 | 1.20 | 0.767 | 0.000", "1.43 | 1.71 | (1.487) | 0.139", "1.89 | 2.27 | – | 0.602", "2.36 | 2.83 | – | 1.400", "2.85 | 3.42 | – | 2.598"]}, "host_crystal": {"primitive_cell_Å": ["-4.7596 0.0000 0.0000", "2.3798 -4.1219 0.0000", "-2.3798 1.3740 4.3321"], "supercell_matrix": [[-2, -3, -1], [0, 2, -1], [3, 0, -1]], "nearest_image_Å": 12.7, "means_over_directions_in_r²SCAN": {"optical_permittivity": 3.1, "static_permittivity": 10.1, "mean_longitudinal_optical_phonon_meV": 108}, "masses_of_one_band_and_valley_in_HSE06": {"electron": {"density_of_states": 0.38, "harmonic_mean": 0.38}, "hole": {"density_of_states": 2.1, "harmonic_mean": 0.9}}}, "run_times": ["HSE06 relaxation and search for lower electronic states in our DFT code, 3 runs (190 atoms): 36 to 65 s each on one H100.", "HSE06 in our DFT code: both charges' relaxations, the points of both curves, and the searches for lower electronic states (190 atoms): 331 s on one H100.", "HSE06 relaxation of the perfect supercell, and band edges in the primitive cell, in our DFT code (190 atoms): 22 s on one H200.", "HSE06 electron–phonon couplings with the band edges in our DFT code (190 atoms): 163 s on one H100.", "DD-r²SCAN in our DFT code: both charges' relaxations, the points of both curves, and the searches for lower electronic states (190 atoms): 414 s on one H100.", "DD-r²SCAN relaxation of the perfect supercell, and band edges in the primitive cell, in our DFT code (190 atoms): 14 s on one H200.", "HISS in our DFT code: both charges' relaxations, the points of both curves, and the searches for lower electronic states (190 atoms): 411 s on one H100.", "HISS relaxation of the perfect supercell, and band edges in the primitive cell, in our DFT code (190 atoms): 28 s on one H200.", "r²SCAN in our DFT code: both charges' relaxations, the points of both curves, and the searches for lower electronic states (190 atoms): 1,192 s on 32 vCPUs (AMD EPYC 9755).", "r²SCAN relaxation of the perfect supercell, and band edges in the primitive cell, in our DFT code (190 atoms): 12 s on 32 vCPUs (AMD EPYC)."]}